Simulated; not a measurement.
{"formula": "Ba2H3I", "space_group": "P-3m1", "property": "lattice thermal conductivity", "of": {"temperature_K": 600}, "method": {"name": "the phonons' Boltzmann equation with three-phonon, four-phonon and isotope scattering, and wave-like tunnelling between branches, on forces from r²SCAN", "program": "The DFT code, phono3py 4.13 and FourPhonon 1.3, with our own scripts for the force constants", "known_error": "In our tests near 300 K, some in PBEsol, crystals that were too anharmonic for this method or had imaginary modes came out at 0.3 to 4 times the measured value."}, "notes": ["The crystal is taken as perfectly ordered, and any mixing of its elements on one kind of site, as in a solid solution, would usually lower the conductivity, and greatly if their masses differ widely.", "Wavevectors q are in the reciprocal axes of the conventional cell.", "The values leave out spin–orbit coupling.", "The remaining notes are on the crystal's structure and ground state.", "The gap in r²SCAN is typically 20 to 30% too narrow, by our tests."], "caution": "Some of these results are doubtful; see the notes after them.", "structure": {"cell": {"a": 4.511, "c": 8.094}, "sites": [["Ba", "2d", "1/3", "2/3", 0.184], ["H", "1a", 0, 0, 0], ["H", "2d", "1/3", "2/3", 0.8564], ["I", "1b", 0, 0, 0.5]], "relaxed_in": "r²SCAN", "starting_structure": "a calculated one from the Materials Project"}, "values": {"conductivity_W_per_m_K": null}, "ground_state": {"method": "r²SCAN", "program": "dft", "energy_above_hull_meV_per_atom": 0, "magnetic_order": "none"}, "notes_on_the_results": {"notes": ["The conductivity isn't settled, since at 600 K the calculated widths of its phonons are on average 15.1% of their frequencies, counting none as over 100%, and we trust this perturbation theory only up to 8%. Without four-phonon scattering, whose calculated rates are unsure once they are so high, the mean width would be 9.3%. The fitted force constants give no imaginary phonon.", "The solution itself came to 1.09 W/(m K), as a mean over directions. That and the figures below may be far off, and count as no values. In our tests, crystals that were too anharmonic mostly came out at 0.4 to 0.9 times their measured conductivities, but CuI at 4 times. The force constants were fitted to the forces in 124 randomly displaced supercells, with Born charges found by perturbation theory with r²SCAN.", "By direction, the solution came to 1.11 W/(m K) in the plane of a and b, and 1.05 along c.", "The heat capacity is 1.55 MJ/(m³ K). In displacements as large as classical thermal motion's, the cubic forces are 29% of the harmonic ones. The strongest bonds set that figure, which says little of a loosely held atom. Over all the modes, most of which carry little heat, the phonons' widths are on average 15.1% of their frequencies, and would be 9.3% without four-phonon scattering. Four-phonon collisions make 27% of the scattering of those that carry the heat.", "Half of the heat is carried by phonons below 48 cm⁻¹, and nine tenths below 89, in a spectrum that reaches 948 and whose widest gap runs from 131 to 432. Half is carried by free paths of over 5.3 nm, in modes that hold 3.6% of the heat capacity. Half is carried by phonons that are faster than 1.8 km/s, and half by those that live longer than 3.2 ps. These medians follow whichever modes still carry the heat, so more scattering can raise them.", "By frequency, in steps of 50 cm⁻¹ from zero, the shares of the heat are 52, 40, 2, 0, 0, 0, 0, 0, 0 and 1%, with 5% above 500. By branch, counted from the lowest at each wavevector, the first 6 carry 19, 24, 23, 12, 7 and 3%, and the other 12 together 12%.", "These are the 8 modes with the largest shares of the heat on this mesh of 2,025 wavevectors, each with its number of equivalent wavevectors, its frequency, speed and lifetime, and their joint share: branch 3 at q = (0, 0, 1/9), ×2, 15 cm⁻¹, 3.3 km/s, 32 ps, 1.9%; branch 2 at q = (1/15, 0, 1/9), ×6, 14 cm⁻¹, 2.0 km/s, 27 ps, 1.9%; branch 3 at q = (1/15, 0, 0), ×6, 20 cm⁻¹, 3.5 km/s, 7.0 ps, 1.8%; branch 2 at q = (1/15, 0, 0), ×6, 12 cm⁻¹, 2.2 km/s, 12 ps, 1.2%; branch 3 at q = (1/15, 0, 1/9), ×6, 27 cm⁻¹, 3.5 km/s, 5.5 ps, 1.2%; branch 3 at q = (1/15, 1/15, 1/9), ×12, 37 cm⁻¹, 3.2 km/s, 3.9 ps, 1.1%; branch 1 at q = (0, 1/15, 1/9), ×6, 15 cm⁻¹, 2.2 km/s, 13 ps, 1.1%; branch 1 at q = (1/15, 0, 0), ×6, 10 cm⁻¹, 2.0 km/s, 13 ps, 1.1%. The modes nearest Γ also stand for the longer waves that the mesh misses, so their shares, and those of the lowest frequencies, depend on the mesh. The four-phonon rates are sampled at random, so the lifetime and share of a mode that is scattered mostly that way can be far off.", "It would be 43% higher without four-phonon scattering, the same with one isotope of each element, and 1% lower by relaxation times, which treat every collision as resisting the flow. Tunnelling between modes gives 27% of it, or 0.29 W/(m K), which is left out of the shares of the heat above. Our own correction for the longest sound waves, which phono3py's mesh samples poorly, gives 4% of the conductivity. In grains of 100 nm, whose walls scatter every phonon, it is 1.02 W/(m K), or 94% as much. That includes 0.29 W/(m K) of tunnelling, which was calculated again with the walls' scattering added to the modes' widths. Of the heat in those grains, tunnelling aside, half is carried below 50 cm⁻¹ and nine tenths below 91, and the lowest three branches carry 64%. With tunnelling, the conductivity within such a grain is 1.06 W/(m K) along a, 1.06 along b and 0.95 along c. Tunnelling isn't calculated again for the mean values without four-phonon scattering and with one isotope of each element, but is held at 0.29 W/(m K).", "By the fitted force constants, the lowest optical mode at Γ is 65 cm⁻¹, moving the atoms mostly perpendicular to c, with 69% of its kinetic energy on I and 31% on Ba; and the lowest mode of the waves that double the cell, at A, is 37 cm⁻¹, moving the atoms mostly perpendicular to c, with 99% of its kinetic energy on Ba. Under 40 cm⁻¹ the fit can be off by tens of cm⁻¹, and can hide a weak instability. A mode can be low because its atoms are heavy, so these shares needn't show which atom is held most loosely.", "At 600 K its phonons are strongly damped. Heat then also shifts their frequencies, which is left out, and can change the value by a third or more. Hydrogen's zero-point motion is large, and its effect on the force constants is left out. In our test, r²SCAN gave LiH 1.5 times its measured conductivity, and NaH 3 times a pressed pellet's.", "A separate calculation of its harmonic spectrum, by frozen waves, found no imaginary mode at its own wavevectors."]}, "run_times": {"this_property": ["Drawing of randomly displaced supercells: 1 s on 4 vCPUs (AMD EPYC).", "r²SCAN single point, 128 runs: from 6 s (18 atoms, 2×2×2 k-mesh) to 19 s (30 atoms, 12 k-points) on 4 vCPUs (AMD EPYC), summing to 24 min.", "r²SCAN DFPT permittivity and Born charges with their ground state (6 atoms, 75 k-points, further k-points of its own for the field's response): 19 s on 4 vCPUs (AMD EPYC).", "phono3py and FourPhonon, phonon Boltzmann transport with three-phonon scattering and randomly sampled four-phonon processes, after a fit of force constants to given forces (6 atoms, 2,025 three-phonon q-points): 2.0 min on 16 vCPUs (AMD EPYC).", "Together these used 2.2 vCPU-hours."]}}